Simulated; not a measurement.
{"material": "amorphous SiO₂/largely crystalline HfO₂ with an oxide layer of 75% Dy and 25% Ce", "family": "dipole layers between amorphous silica and largely crystalline hafnia", "design": {"dopant": "Ce", "codopant": "Dy", "share": 75}, "added_cations_1e14_per_cm2": {"Ce": 1.81, "Dy": 5.44}, "method": "Learned potentials made this structure. NEP89 quenched the two films, and PET-MAD relaxed them, and then, with every mass set to 25 u, melted the middle of the stack at 5000 K, held it at 3200 K for 4.5 ps, cooled it to 1400 K in 9 ps and then to 100 K, and relaxed it. r²SCAN in our DFT code at 500 eV (PAW, Γ point, dipole correction) then relaxed it for up to 12 steps, towards 0.12 eV/Å. Atoms tagged 0 stayed where the potentials put them, and those tagged 2 moved as one body. The undoped stacks' and crystalline oxides' values were calculated beforehand in our DFT code, with the same PAW files. A threshold shift is the vacuum step of a blank, which is the same stack with a layer of HfO₂, less this stack's. The learned potential is poor for open 4f shells, so it melted Y in place of Dy, and only the DFT relaxation tells the two apart. There Dy is trivalent, with its 4f electrons held in the core, so their levels are left out of the gap.", "check_against_measurements": "This method missed its check: for six elements, differences between mean shifts were 0.32 V off, where 0.25 was allowed and predicting no change gives 0.44. That supports a large change's direction, and not its size. The other quantities are unchecked. No measured shift was compared for Ce. Measured with Dy alone, in other stacks: about −0.25 V from a 1 nm cap, of which an unknown share reached the interface (Van Elshocht et al., Journal of Vacuum Science and Technology B 27, 209, 2009).", "limits": "There is no silicon channel, gate metal or fixed charge, and the layer was put at the interface by hand. The potentials have no explicit long-range electrostatics. PET-MAD's energies favour large dipoles more than r²SCAN's do, so it probably exaggerates differences between layers. The slab's free faces can set its gap. The melt's height is fixed by an assumed volume for each oxide, which the added thickness mostly repeats.", "note": "This is one small glass. Its step scatters from glass to glass by 0.6 to 1.2 V, depending on the layer, so only the mean of many is a prediction. A state's shares are as our DFT code divides it among the atoms, and another division would give other shares.", "caution": "Some of these results are doubtful; see the notes after them.", "zero_of_the_shifts": "The blank only adds HfO₂ to HfO₂, which should shift nothing, yet its vacuum step lies 0.26 ± 0.05 V from that of the stack with no layer, for an unknown cause. So the zero of these shifts is unsure by about that much, and those from the blank were mostly more negative than the measured ones.", "threshold_shift_of_all_cells_V": {"mean": -0.515, "standard_error": 0.065, "cells": 123, "mean_from_the_stack_with_no_layer": -0.246}, "r2SCAN": {"vacuum_step_hafnia_less_silica_eV": -1.064, "slab_gap_eV": 1.585, "highest_filled_state_shares": {"Si": 0.0, "O": 0.95, "Hf": 0.04, "Ce": 0.0, "Dy": 0.0}, "lowest_empty_state_shares": {"Si": 0.0, "O": 0.04, "Hf": 0.0, "Ce": 0.96, "Dy": 0.0}, "threshold_shift_V": -0.802, "largest_force_left_eV_per_angstrom": 0.478, "dopants": {"Ce": {"effective_coordination_number": 4.66, "oxygen_bond_angstrom": 2.215, "share_of_its_oxygens_on_Si": 0.33, "share_of_its_oxygens_on_Hf": 0.5}, "Dy": {"effective_coordination_number": 5.3, "oxygen_bond_angstrom": 2.267, "share_of_its_oxygens_on_Si": 0.62, "share_of_its_oxygens_on_Hf": 0.46}}, "Si_O_Si_bridges": 40, "oxygens_on_one_Si": 16, "O_O_bonds": 0}, "structure_from_the_learned_potentials": {"cell_angstrom": [10.5, 10.5, 29.0], "elements": "Si O O O O Si O Si O O O O O O O O Si O O O O Si Si O Si Si Si Si O O O O O O O O O Si O O O Si Si O O O Si O Si Si Si Si O O Si O O O O O O O Si Si O O Si Si O Si O O O O O O O Hf O O O O O O Hf Hf Hf Hf Hf Hf Hf O O Hf Hf Hf Hf Hf Hf Hf Hf Hf Hf O O O O O Hf O O O Hf O O Hf O O O O O O O O O O O O O Hf O O Hf O O O O O Hf O O O O O Ce O O O O Dy Dy Dy O O Ce Dy O Dy O O O Dy O O O", "tags": "000001100110010111111111100010001000000110111110011101001001010011111110221112121112121112222121111112212212211121221112221222122211222211122112111111111111111111111", "positions_angstrom": [[9.438, 1.567, 7.2], [3.667, 6.087, 7.36], [10.252, 8.343, 5.58], [7.912, 2.169, 7.353], [0.241, 3.894, 8.482], [10.08, 9.312, 11.67], [4.063, 9.62, 12.564], [0.986, 3.529, 7.108], [6.335, 0.138, 7.115], [6.496, 5.541, 11.49], [5.942, 2.147, 16.292], [3.45, 8.221, 8.883], [4.907, 9.695, 5.223], [1.679, 9.825, 15.309], [9.073, 8.654, 8.079], [9.808, 0.966, 15.692], [0.335, 6.094, 16.424], [10.313, 6.225, 12.537], [9.403, 8.285, 10.636], [0.397, 3.722, 13.076], [1.098, 6.043, 10.283], [6.123, 6.744, 10.48], [7.806, 9.873, 13.83], [1.148, 4.825, 15.877], [10.412, 5.126, 9.522], [6.342, 1.71, 7.47], [2.511, 9.424, 8.293], [1.383, 8.343, 5.783], [0.965, 8.466, 12.001], [2.467, 2.821, 7.23], [5.47, 8.047, 7.163], [5.261, 2.635, 6.654], [7.266, 0.938, 13.966], [9.355, 0.16, 6.42], [1.267, 4.969, 6.434], [10.402, 2.577, 6.344], [9.43, 6.233, 8.82], [3.481, 10.419, 5.635], [10.253, 1.352, 8.594], [1.785, 10.3, 9.398], [5.134, 6.252, 9.311], [2.72, 5.62, 6.113], [5.529, 9.412, 11.958], [8.403, 4.531, 13.029], [5.91, 1.894, 9.108], [4.436, 2.185, 11.639], [2.372, 0.81, 15.146], [7.583, 8.795, 5.835], [6.082, 9.27, 6.3], [5.763, 1.815, 10.753], [1.14, 6.802, 11.774], [8.832, 7.646, 9.284], [2.229, 6.995, 5.35], [1.481, 2.197, 10.497], [9.071, 9.065, 6.491], [2.196, 9.582, 5.064], [3.915, 0.509, 14.905], [1.453, 8.596, 7.389], [3.56, 4.339, 5.447], [7.311, 7.364, 9.607], [3.37, 10.364, 7.275], [10.32, 0.239, 11.003], [4.518, 7.212, 8.172], [3.714, 2.834, 6.134], [5.437, 8.003, 11.182], [9.655, 4.384, 10.755], [9.856, 4.681, 12.339], [6.906, 4.241, 12.391], [1.304, 7.4, 16.354], [0.724, 0.973, 9.851], [6.076, 0.224, 11.14], [3.457, 1.497, 5.204], [0.268, 9.798, 21.909], [3.772, 2.024, 22.117], [9.046, 5.859, 20.134], [8.1, 9.54, 15.394], [5.704, 0.685, 19.682], [7.271, 0.552, 23.498], [5.418, 3.399, 20.191], [7.267, 9.797, 21.911], [9.319, 6.396, 15.966], [5.484, 5.861, 19.712], [2.046, 0.614, 20.002], [5.519, 6.958, 23.929], [7.232, 4.676, 19.788], [3.77, 0.55, 23.496], [9.112, 2.054, 18.74], [7.285, 9.912, 19.726], [2.006, 7.414, 18.503], [2.019, 8.389, 22.393], [9.02, 3.142, 22.413], [9.018, 4.516, 23.882], [2.02, 1.702, 23.933], [8.96, 7.238, 18.705], [5.519, 8.388, 22.393], [0.29, 9.994, 19.842], [2.022, 1.99, 18.474], [7.828, 1.263, 15.937], [5.403, 2.194, 18.3], [3.714, 4.748, 19.73], [3.87, 10.0, 19.727], [7.268, 5.808, 23.508], [3.768, 5.809, 23.507], [5.542, 8.713, 20.218], [9.018, 6.957, 23.928], [5.518, 9.763, 23.86], [3.899, 7.138, 15.073], [2.017, 4.516, 23.882], [5.52, 3.14, 22.414], [1.609, 1.481, 13.863], [6.185, 4.127, 13.834], [1.956, 8.612, 20.206], [0.269, 5.808, 23.506], [3.432, 6.023, 17.972], [3.767, 4.548, 21.928], [0.27, 0.552, 23.496], [9.069, 3.376, 20.308], [0.253, 0.766, 18.237], [0.092, 8.601, 18.29], [0.268, 4.55, 21.927], [5.519, 4.516, 23.882], [7.27, 4.55, 21.927], [3.649, 8.614, 18.238], [0.269, 2.027, 22.118], [9.022, 9.761, 23.861], [2.018, 6.958, 23.927], [3.768, 0.9, 18.208], [3.769, 7.272, 22.112], [0.268, 7.271, 22.11], [9.019, 8.387, 22.394], [8.999, 8.584, 20.276], [7.313, 3.161, 18.469], [2.021, 3.14, 22.413], [9.02, 1.7, 23.935], [7.269, 7.271, 22.11], [7.271, 2.026, 22.119], [9.013, 0.632, 20.146], [7.391, 8.479, 18.238], [0.303, 4.69, 19.826], [5.522, 1.701, 23.936], [2.02, 9.763, 23.862], [1.965, 5.931, 19.979], [7.792, 0.654, 17.878], [3.764, 9.797, 21.908], [2.956, 8.384, 13.922], [3.488, 3.504, 14.252], [2.045, 3.368, 20.2], [6.606, 9.06, 13.144], [0.197, 6.014, 18.12], [5.144, 2.102, 14.093], [10.262, 9.454, 16.208], [2.364, 2.826, 12.332], [0.257, 3.295, 18.32], [9.194, 9.561, 13.01], [5.493, 7.148, 17.933], [7.519, 4.973, 15.686], [8.621, 3.162, 15.928], [0.283, 2.853, 15.177], [7.563, 5.858, 18.077], [2.48, 6.554, 12.6], [6.844, 2.883, 11.471], [3.519, 5.039, 15.763], [3.733, 3.442, 18.128], [5.595, 5.602, 16.414], [1.963, 1.842, 16.37]]}, "structure_after_r2SCAN": {"cell_angstrom": [10.5, 10.5, 29.0], "elements": "Si O O O O Si O Si O O O O O O O O Si O O O O Si Si O Si Si Si Si O O O O O O O O O Si O O O Si Si O O O Si O Si Si Si Si O O Si O O O O O O O Si Si O O Si Si O Si O O O O O O O Hf O O O O O O Hf Hf Hf Hf Hf Hf Hf O O Hf Hf Hf Hf Hf Hf Hf Hf Hf Hf O O O O O Hf O O O Hf O O Hf O O O O O O O O O O O O O Hf O O Hf O O O O O Hf O O O O O Ce O O O O Dy Dy Dy O O Ce Dy O Dy O O O Dy O O O", "tags": "000001100110010111111111100010001000000110111110011101001001010011111110221112121112121112222121111112212212211121221112221222122211222211122112111111111111111111111", "positions_angstrom": [[9.438, 1.567, 7.2], [3.667, 6.087, 7.36], [10.252, 8.343, 5.58], [7.912, 2.169, 7.353], [0.241, 3.894, 8.482], [10.383, 9.198, 11.629], [4.676, 9.909, 12.699], [0.986, 3.529, 7.108], [6.335, 0.138, 7.115], [6.382, 5.47, 11.469], [5.838, 1.615, 15.947], [3.45, 8.221, 8.883], [4.907, 9.695, 5.223], [1.552, 9.471, 14.876], [9.073, 8.654, 8.079], [9.716, 0.612, 15.502], [0.358, 5.75, 16.033], [10.408, 6.095, 12.594], [9.663, 8.232, 10.578], [0.29, 3.492, 12.867], [1.16, 5.883, 10.343], [6.116, 6.728, 10.489], [8.018, 9.606, 13.511], [1.003, 4.467, 15.355], [10.402, 5.11, 9.514], [6.342, 1.71, 7.47], [2.511, 9.424, 8.293], [1.383, 8.343, 5.783], [1.251, 8.288, 11.929], [2.467, 2.821, 7.23], [5.47, 8.047, 7.163], [5.261, 2.635, 6.654], [7.342, 0.612, 13.608], [9.355, 0.16, 6.42], [1.267, 4.969, 6.434], [10.402, 2.577, 6.344], [9.43, 6.233, 8.82], [3.481, 10.419, 5.635], [10.253, 1.352, 8.594], [1.816, 10.286, 9.408], [5.244, 6.25, 9.232], [2.72, 5.62, 6.113], [5.819, 9.378, 11.706], [8.33, 4.544, 12.948], [5.845, 1.936, 9.012], [4.506, 2.045, 11.511], [2.206, 0.485, 14.858], [7.583, 8.795, 5.835], [6.082, 9.27, 6.3], [5.828, 1.744, 10.615], [1.281, 6.598, 11.856], [8.882, 7.658, 9.311], [2.229, 6.995, 5.35], [1.516, 2.223, 10.342], [9.071, 9.065, 6.491], [2.196, 9.582, 5.064], [3.759, 0.142, 14.811], [1.453, 8.596, 7.389], [3.56, 4.339, 5.447], [7.395, 7.435, 9.838], [3.37, 10.364, 7.275], [10.476, 0.179, 11.03], [4.518, 7.212, 8.172], [3.714, 2.834, 6.134], [5.251, 7.962, 11.112], [9.545, 4.422, 10.702], [9.815, 4.605, 12.283], [6.876, 4.102, 12.236], [1.536, 6.872, 15.953], [0.753, 0.964, 9.811], [6.259, 0.146, 10.787], [3.457, 1.497, 5.204], [0.236, 9.191, 21.469], [3.74, 1.418, 21.677], [9.007, 5.276, 19.609], [8.023, 9.178, 15.062], [5.654, 0.084, 19.298], [7.239, -0.055, 23.058], [5.421, 2.814, 19.782], [7.234, 9.191, 21.47], [9.349, 6.316, 15.777], [5.465, 5.267, 19.241], [2.011, 0.026, 19.627], [5.486, 6.352, 23.488], [7.212, 4.098, 19.331], [3.738, -0.056, 23.056], [9.098, 1.446, 18.36], [7.261, 9.321, 19.294], [2.01, 6.84, 18.122], [1.987, 7.782, 21.953], [8.988, 2.536, 21.973], [8.985, 3.91, 23.442], [1.988, 1.095, 23.493], [8.929, 6.669, 18.17], [5.487, 7.782, 21.953], [0.26, 9.382, 19.421], [1.994, 1.44, 18.139], [7.731, 0.903, 15.618], [5.339, 1.612, 17.959], [3.7, 4.19, 19.315], [3.834, 9.428, 19.324], [7.236, 5.202, 23.068], [3.736, 5.202, 23.067], [5.52, 8.11, 19.769], [8.986, 6.351, 23.488], [5.486, 9.156, 23.42], [4.226, 7.261, 14.931], [1.985, 3.91, 23.442], [5.488, 2.534, 21.974], [1.611, 1.213, 13.529], [6.134, 3.753, 13.606], [1.927, 8.025, 19.798], [0.236, 5.201, 23.066], [3.405, 5.458, 17.51], [3.735, 3.942, 21.488], [0.238, -0.055, 23.056], [9.044, 2.796, 19.882], [0.233, 0.167, 17.849], [0.098, 8.028, 17.835], [0.236, 3.943, 21.486], [5.487, 3.91, 23.442], [7.237, 3.944, 21.487], [3.627, 8.055, 17.848], [0.237, 1.42, 21.678], [8.99, 9.154, 23.421], [1.986, 6.351, 23.486], [3.707, 0.317, 17.805], [3.737, 6.666, 21.671], [0.236, 6.665, 21.67], [8.987, 7.781, 21.953], [8.973, 7.981, 19.804], [7.295, 2.562, 18.044], [1.989, 2.534, 21.973], [8.988, 1.094, 23.495], [7.237, 6.665, 21.67], [7.239, 1.42, 21.679], [8.987, 0.036, 19.758], [7.352, 7.912, 17.778], [0.267, 4.123, 19.39], [5.49, 1.094, 23.495], [1.988, 9.157, 23.421], [1.957, 5.345, 19.573], [7.731, 0.085, 17.509], [3.732, 9.19, 21.468], [3.307, 8.443, 13.731], [3.477, 3.257, 14.029], [1.971, 2.789, 19.796], [7.134, 8.763, 12.474], [0.249, 5.473, 17.69], [5.025, 1.711, 13.825], [10.165, 9.057, 15.855], [2.363, 2.782, 12.188], [0.192, 2.74, 17.884], [9.583, 9.369, 13.042], [5.434, 6.654, 17.502], [7.479, 4.68, 15.314], [8.484, 2.818, 15.487], [0.142, 2.498, 14.912], [7.51, 5.273, 17.568], [2.576, 6.249, 12.747], [6.942, 2.82, 11.235], [3.366, 5.104, 15.121], [3.687, 2.824, 17.836], [5.479, 5.252, 15.879], [1.804, 1.476, 16.062]]}, "notes_on_the_results": {"known_limit": "Where our DFT code holds a lanthanide's 4f shell in the core, it uses pslibrary's PAW files with an added f projector. That projector was set by agreement with VASP, so a repeat in VASP isn't wholly independent. "}, "run_times": ["melt and quench of 2 cells with the learned potential PET-MAD, 64 runs (165 atoms): 2,135 to 6,013 s each on 4 vCPUs (AMD EPYC, Intel Xeon).", "r²SCAN relaxation in our DFT code, 128 runs (165 atoms): 300 to 4,334 s each on 16 vCPUs (AMD EPYC, Intel Xeon).", "HSE06 single point in our DFT code, 4 runs (165 atoms): 596 to 1,143 s each on 16 vCPUs (AMD EPYC, Intel Xeon)."]}